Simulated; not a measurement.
{"material": "amorphous As₂₃Se₄₁Te₃₆", "family": "selector and phase-change alloys", "design": {"base": "Se", "second": "As", "second_percent": 23, "third": "Te", "third_percent": 36, "fourth": null, "fourth_percent": 0}, "nominal_atomic_percent": {"As": 23.0, "Se": 41.0, "Te": 36.0}, "method": "One cell of this glass, which learned potentials quenched from the melt and DFT then relaxed. One cell's values scatter about the glass's. The melts were cooled under a load, which was chosen to bring six trial glasses near their measured densities. So fast a quench leaves more disorder than a real glass has, and the composition may really crystallise or unmix. VASP then calculated the cells in r²SCAN+rVV10 at one k-point, without spin. A cell counts as relaxed if no force is over 0.15 eV/Å. A learned potential proposes how the ions follow a strain or a field, and directions in which it slides are pinned. That can leave one cell's modulus a fifth too high. The moduli are Voigt's averages, an upper bound. Neighbours are counted within 0.4 Å of the sum of their covalent radii but not across four-membered rings, and their means are over the atoms. The mean bond length averages each kind of bond's median. The formation energy is from the elements' crystals and molecules, whose runs had their own cutoff and k-meshes, with no correction. The electrons' responses are plain r²SCAN's. The spectrum is of independent electrons on a finer mesh, with the empty bands raised by HSE06's shift. Tauc's line is fitted where α is 100,000 to 400,000 per cm. The index is at 1550 nm, from that spectrum alone. The index leaves out the defects' absorption, below the Tauc gap or under 0.25 eV in r²SCAN. A nearly gapless cell's index can be a fifth from the others'.", "check_against_measurements": {"summary": "Against measurements on chalcogenide films and glasses, this method's mean error, and its root-mean-square error in a change, were: density 3% low and 4% (32 cases, and 1 with no value); Young's modulus 14% low and 20% (32 cases); index 7% high and 11% (18 cases); dielectric constant κ 4% high and 24% (8 cases, and 2 with no value); Tauc gap 22% low and 29% (27 cases). Over amorphous materials of all sorts, they were 1% high and 2% for 50 bond lengths, and 1% high and 13% for 53 coordination numbers. Between like materials the Tauc gap did no better than predicting no change. There were too few cases to judge dielectric constant κ. No formation energy or thermal conductivity was compared.", "properties": {"density": {"bar": "met", "least_change_taken_as_resolved": "10%"}, "Young's modulus": {"bar": "missed, with an error in a change of 20%, against a bar of 13% and 44% for predicting no change", "least_change_taken_as_resolved": "22%"}, "refractive index": {"bar": "missed, with an error in a change of 11%, against a bar of 3.5% and 22% for predicting no change", "least_change_taken_as_resolved": "13%"}, "mean bond length": {"bar": "missed, with an error in a change of 2.7% among films, against a bar of 2% and 22% for predicting no change", "least_change_taken_as_resolved": "4%"}, "mean coordination number": {"bar": "missed, with an error in a change of 13% (15% among films), against a bar of 10% and 69% for predicting no change", "least_change_taken_as_resolved": "17%"}}, "failed": {"Tauc gap, between like materials": "an error in a change of 29%, against a bar of 9% and 24% for predicting no change"}}, "atoms_in_the_cell": {"As": 22, "Se": 40, "Te": 35}, "density_g_per_cm3": 4.946, "youngs_modulus_gpa": 14.781, "mean_coordination": 2.268, "mean_bond_length_angstrom": 2.551, "formation_energy_ev_per_atom": 0.048, "bulk_modulus_gpa": 13.469, "shear_modulus_gpa": 5.611, "failures": [], "structure_from_the_learned_potential": {"cubic_cell_side_angstrom": 14.539, "positions_angstrom": {"As": [[2.341, 2.805, 12.957], [13.461, 11.221, 6.879], [11.779, 5.151, 8.375], [5.453, 0.952, 11.979], [9.914, 7.155, 6.183], [0.677, 7.909, 1.227], [13.678, 10.561, 12.681], [3.744, 9.337, 11.556], [13.992, 11.352, 1.354], [4.064, 6.921, 2.677], [11.548, 7.697, 12.974], [2.899, 3.962, 4.753], [3.278, 11.783, 4.156], [9.546, 4.523, 4.977], [5.6, 4.307, 10.538], [2.776, 13.292, 10.936], [3.909, 6.874, 8.465], [8.345, 2.147, 9.663], [11.629, 2.687, 3.321], [10.807, 12.572, 9.224], [0.391, 1.462, 3.942], [6.097, 12.547, 9.62]], "Se": [[4.944, 3.076, 3.717], [11.644, 5.048, 3.907], [12.197, 10.584, 8.802], [4.303, 3.773, 13.99], [1.04, 10.804, 14.14], [3.196, 4.565, 8.114], [6.039, 6.479, 9.579], [1.868, 13.028, 2.584], [12.956, 1.944, 5.205], [7.956, 0.038, 12.907], [2.049, 10.913, 10.86], [0.602, 6.328, 3.151], [7.876, 3.913, 11.239], [6.27, 7.865, 2.688], [13.818, 3.664, 0.182], [10.701, 7.343, 8.398], [11.517, 8.615, 5.142], [6.26, 4.386, 7.232], [4.465, 9.487, 5.857], [6.902, 12.327, 7.342], [3.97, 13.37, 8.817], [4.824, 5.494, 12.507], [6.724, 8.612, 13.729], [9.689, 7.618, 1.676], [4.706, 13.178, 12.373], [0.285, 14.476, 14.055], [4.411, 11.019, 2.199], [10.236, 3.757, 7.194], [11.421, 5.532, 11.849], [6.271, 0.918, 9.665], [13.751, 8.176, 12.185], [12.09, 10.639, 14.488], [3.229, 1.81, 11.001], [7.716, 8.146, 6.344], [1.975, 1.964, 5.701], [0.095, 9.565, 2.875], [4.647, 13.553, 5.057], [5.41, 14.411, 1.366], [3.059, 8.008, 0.783], [9.479, 2.161, 4.191]], "Te": [[7.843, 9.114, 11.58], [0.761, 4.605, 8.93], [2.299, 7.39, 10.496], [9.933, 0.899, 11.339], [6.814, 4.677, 1.686], [10.288, 9.687, 3.179], [8.957, 10.933, 8.001], [2.466, 0.972, 0.366], [13.018, 1.288, 0.789], [9.241, 13.618, 1.254], [2.665, 7.892, 4.755], [0.331, 13.319, 7.839], [6.182, 2.268, 5.792], [8.559, 11.889, 12.151], [13.725, 4.504, 12.266], [10.008, 3.453, 0.001], [6.712, 10.706, 3.207], [8.023, 11.141, 0.374], [2.868, 10.494, 7.646], [11.962, 1.915, 9.199], [13.833, 5.433, 6.695], [11.387, 13.421, 2.978], [11.101, 14.181, 7.162], [5.53, 9.797, 9.625], [8.371, 5.679, 14.127], [13.829, 1.248, 11.101], [1.673, 4.089, 2.373], [6.436, 6.249, 5.216], [10.076, 12.307, 5.236], [0.135, 13.397, 4.438], [0.474, 9.077, 7.253], [13.738, 13.126, 10.386], [7.645, 2.075, 0.66], [11.95, 6.799, 0.891], [6.691, 13.79, 3.389]]}}, "structure_relaxed_by_dft": {"cubic_cell_side_angstrom": 14.602, "positions_angstrom": {"As": [[2.085, 2.881, 13.166], [13.515, 11.186, 6.731], [12.026, 4.904, 8.132], [5.274, 1.013, 12.213], [10.075, 7.059, 6.119], [0.753, 7.901, 1.065], [13.691, 10.574, 12.502], [3.753, 9.577, 11.581], [14.15, 11.317, 1.163], [3.935, 6.843, 2.614], [11.392, 7.588, 12.921], [2.511, 4.041, 5.001], [3.543, 11.655, 4.159], [9.812, 4.347, 4.682], [5.363, 4.48, 10.925], [2.697, 13.436, 11.036], [4.009, 7.026, 8.616], [8.241, 2.298, 10.073], [12.149, 2.426, 3.271], [10.827, 12.625, 9.226], [0.63, 1.225, 4.166], [6.04, 12.739, 9.702]], "Se": [[4.785, 3.677, 4.038], [11.975, 4.835, 3.737], [12.327, 10.725, 8.779], [4.044, 3.792, 14.258], [1.021, 10.498, 14.007], [3.255, 4.704, 8.262], [6.021, 6.581, 9.926], [2.137, 12.826, 2.483], [13.209, 1.706, 5.323], [7.582, 0.302, 13.356], [2.023, 11.048, 10.814], [0.599, 6.479, 3.167], [7.59, 3.941, 11.737], [6.183, 7.691, 2.744], [13.155, 2.918, 14.506], [10.811, 6.962, 8.385], [11.767, 8.615, 5.361], [6.423, 4.462, 7.512], [4.585, 9.423, 5.927], [7.018, 12.553, 7.484], [3.92, 13.575, 8.882], [4.436, 5.612, 12.861], [6.626, 8.737, 13.744], [10.222, 7.66, 1.874], [4.655, 13.265, 12.47], [0.488, 14.097, 13.719], [5.011, 10.938, 2.381], [10.548, 3.496, 6.864], [11.424, 5.43, 11.756], [6.221, 1.02, 9.888], [13.418, 8.273, 11.778], [12.179, 10.818, 14.377], [2.971, 1.906, 11.177], [7.941, 8.172, 6.4], [2.122, 1.855, 5.932], [14.499, 9.477, 2.677], [4.679, 13.571, 5.178], [5.167, 14.441, 1.512], [3.145, 8.301, 0.872], [9.868, 2.009, 3.858]], "Te": [[7.774, 9.302, 11.628], [0.8, 4.995, 8.939], [2.27, 7.587, 10.524], [9.757, 0.936, 11.764], [7.455, 5.485, 2.02], [10.684, 9.708, 3.326], [8.956, 11.025, 8.179], [2.051, 0.963, 0.431], [12.684, 0.488, 14.043], [9.357, 13.823, 1.199], [2.738, 7.895, 4.769], [0.425, 13.241, 7.547], [6.101, 2.506, 5.866], [9.263, 11.514, 12.406], [13.673, 4.448, 12.462], [9.51, 3.748, 0.279], [7.257, 11.287, 3.516], [8.378, 11.242, 0.537], [2.931, 10.662, 7.568], [11.607, 1.797, 9.57], [14.05, 5.538, 6.51], [11.546, 13.461, 2.856], [11.007, 14.384, 7.322], [5.456, 10.004, 9.58], [8.169, 6.108, 13.995], [14.237, 1.453, 10.326], [1.176, 3.988, 2.664], [6.512, 6.245, 5.514], [10.23, 12.455, 5.121], [0.36, 13.18, 4.301], [0.584, 9.148, 7.339], [14.0, 13.322, 10.168], [7.318, 2.116, 0.654], [12.212, 6.663, 0.633], [6.57, 14.156, 3.471]]}}, "run_times": ["melt and quench on a learned NEP in LAMMPS, and an anneal on PET-MAD-S 1.6, 6 runs (97 to 103 atoms): 1,157 to 1,268 s each on 4 vCPUs (AMD EPYC).", "r²SCAN+rVV10 relaxation in VASP, 6 runs (97 to 103 atoms): 978 to 2,328 s each on 16 vCPUs (AMD EPYC, Intel Xeon).", "r²SCAN response to a field in VASP, 2 runs (97 to 103 atoms): 3,105 to 10,601 s each on 16 vCPUs (AMD EPYC).", "r²SCAN+rVV10 force constants in VASP (97 atoms): 567 s on 16 vCPUs (AMD EPYC).", "r²SCAN+rVV10 elastic constants in VASP, 6 runs (97 to 103 atoms): 816 to 2,480 s each on 16 vCPUs (AMD EPYC, Intel Xeon).", "HSE06 levels in VASP, 4 runs (97 to 103 atoms): 149 to 332 s each on 16 vCPUs (AMD EPYC).", "r²SCAN optical spectrum in VASP, 4 runs (97 to 103 atoms): 555 to 910 s each on 16 vCPUs (AMD EPYC).", "r²SCAN response to a field in VASP, with no result, 2 runs: 107 to 174 s each on 16 vCPUs (AMD EPYC)."]}